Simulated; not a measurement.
{"formula": "Y2ScN3", "space_group": "P-3m1", "property": "point defect", "of": {"defect": "Mn on Sc's site"}, "method": {"name": "r²SCAN supercell at one k-point, searched from several starting structures in PBEsol, relaxed in VASP, given its energies by single points in our DFT code, corrected for its size, and set against HSE06's band edges", "program": "VASP 6.6.1 for the supercells' structures, with our DFT code for their energies, our DFT code for the band edges and the permittivity, and pydefect 0.10.1 for the correction", "known_error": "Twenty-nine levels of Ti to Cu, nearly all in tetrahedral semiconductors, were 0.2 eV from measured ones on average, but both in gaps of over 3.5 eV were 0.8 too high; formation energies were 0.5 eV off for Schottky and Frenkel pairs, nearly all in halides, and a like calculation of neutral oxygen vacancies was 0.8 eV off. All those tests but the oxygen vacancies' had VASP's energies for the supercells, and not our DFT code's. The cells weren't relaxed again in our DFT code, which would usually change the energies only slightly."}, "notes": ["Charges from +4 to −2 were calculated, in a supercell of 54 atoms whose images lie 10.1 Å apart. There, at one mean-value k-point, away from Γ, VASP relaxed 39 defect structures with PBEsol, and then, with r²SCAN, the best at each charge that the defect held. A relaxation stops, often at its first step in the second functional, once it is predicted to gain under 4 meV more in the first or 8 meV in the second, and that gain is counted. One that runs out of steps may have up to 50 meV left. The size correction (after Kumagai and Oba) uses a static permittivity of 67 to 70 by axis.", "Only the nearest neighbours are listed, so longer bonds may be left out."], "caution": "Some of these results are doubtful; see the notes after them.", "values": {"host_band_gap_eV": 0.99, "stable_charges": [1, 0], "further_charges_may_be_stable": true, "transition_levels": [{"charges": "+1/0", "above_valence_band_eV": 0.89, "below_conduction_band_eV": 0.11}], "formation_energy_with_fermi_level_at_valence_band_top_eV": {"+1": 0.27, "0": 1.15, "-1": 2.3}, "formation_energy_with_fermi_level_in_mid_gap_eV": 0.76, "growth_for_these_energies": {"favours_the_defect": "most", "chemical_potentials_from_elements_at_0_K_eV": {"Mn": -0.29, "Sc": -3.33}, "in_equilibrium_with": ["the phases into which the crystal would decompose, in its place", "N₂ gas at 1000 K and 1 bar", "solid ScN from the Materials Project", "solid Mn₃N₂ from the Materials Project"]}, "unpaired_electrons": {"+1": 3, "0": 4}}, "structure": {"cell": {"a": 3.373, "c": 8.256}, "sites": [["Y", "2d", "1/3", "2/3", 0.3266], ["Sc", "1a", 0, 0, 0], ["N", "1b", 0, 0, 0.5], ["N", "2d", "1/3", "2/3", 0.8458]], "relaxed_in": "r²SCAN", "starting_structure": "a calculated one from the Open Quantum Materials Database"}, "ground_state": {"method": "r²SCAN", "program": "our DFT code", "energy_above_hull_meV_per_atom": 51, "magnetic_order": "none"}, "notes_on_the_results": {"notes": ["Aligned by the mean electrostatic potential, HSE06's valence-band top lies 0.45 eV below r²SCAN's, and its conduction-band bottom 0.07 eV above r²SCAN's, whose gap is 0.46 eV with the supercell's settings. Unless it is said below, a deep level stays put while those edges move, so its depth changes by that edge's shift.", "The formation energies and levels are from single points in our DFT code with r²SCAN, at the same k-point, on the structures that VASP relaxed: the perfect cell's and the defect's at charges of +4, +2, +1, 0, −1 and −2. The elements' energies are our DFT code's too, as the chemical potentials are. The structures, the spins and the orbitals that decide which states count are VASP's. So are r²SCAN's own gap and band edges above. Any other structure's energy is VASP's, plus the two codes' difference at the nearest of those charges.", "No negative state was found to be stable in the gap (though the crossing (0/−1) lies only 0.16 eV inside the conduction band).", "At a charge of +1, with three unpaired electrons and 89% of the atoms' spin on one Mn, it has 6 N at 2.03 to 2.51 Å, where Sc had 6 N at 2.33 Å. At a charge of 0, with four unpaired electrons and 92% of the atoms' spin on one Mn, it has 6 N at 2.19 to 2.43 Å, where Sc had 6 N at 2.33 Å.", "These energies put the crystal 51 meV per atom above its competing phases of other formulas, so it is taken as level with them, which narrows the chemical potentials' range or fixes them.", "Where Mn has a partly filled d or f shell, its levels are less sure, since r²SCAN misplaces such a shell. At a charge of +4 a state with four unpaired electrons lay lowest in PBEsol, but had some of its charge in a band. So the one that was kept, with no unpaired electrons, may be an excited state, and that charge more stable than it seems.", "With the Fermi level at the valence-band top, the formation energy is 1.45 eV at a charge of +4, 2.01 eV at +2 and 6.01 eV at −2. By these runs those charges are never stable, and in a larger cell the defect may not keep them.", "N₂ is taken as no richer than at 1000 K and 1 bar, and all else is at 0 K. No growth is in equilibrium with so unstable a crystal. Its own atoms' chemical potentials are on average 0.05 eV higher than those that are used, and one element's may be many times that, which would shift the formation energies, but not the levels.", "The remaining notes are on the crystal's structure and ground state.", "In r²SCAN, a gap as narrow as this crystal's is often half the real one, or less."]}, "run_times": {"this_property": ["Our DFT code, r²SCAN single point, 8 runs: from 4 s (6 atoms, 144 k-points) to 60 s (54 atoms, 1 k-point, spin-polarised) on 4 vCPUs (Intel Xeon), summing to 4.3 min.", "Our DFT code, HSE06 single point with band energies (6 atoms, 243 k-points, bands at 1 k-point): 21 s on 16 vCPUs (AMD EPYC).", "Our DFT code, r²SCAN single point with band energies (6 atoms, 243 k-points, bands at 4 k-points): 7 s on 4 vCPUs (Intel Xeon Platinum 8488C).", "Our DFT code, r²SCAN DFPT Γ-point phonons, permittivity and Born charges with their ground state (6 atoms, 243 k-points, 1,125-point k-mesh for the density and further k-points of its own for the field's response): 87 s on 4 vCPUs (AMD EPYC 9R45).", "pydefect, finite-size charge corrections, 44 runs: 1 to 4 s each on 4 vCPUs, summing to 1.8 min.", "Its runs, timed or not, include those on the perfect crystal, and any on an element, but not those behind its hull of competing phases."]}}